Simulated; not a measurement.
{"formula": "Cs2MgPu2Se6", "space_group": "C2/m", "property": "orbital make-up of the electronic states", "method": {"name": "r²SCAN+rVV10, with Löwdin's projections of the states", "program": "our DFT code", "known_error": "In our tests on 61 crystals, our DFT code and VASP agreed within 0.05 eV on a centre and 1 point on a share nine times in ten, but another choice of orbitals often changes a share by 10 to 60% of itself, and typically moves a centre by 0.1 eV, or by 0.3 for an early metal's d and 0.7 for a metal's p."}, "notes": ["Our DFT code projects the states on free atoms' orbitals, made orthogonal by Löwdin's method, and our own script averages over energy, so counts and shares are approximate.", "A shell's centre is the mean energy of the middle 80% of its filled states, over all its element's atoms, and its marks are the means around their 10% and 90% points. Its count includes its share of the bonds, so a formally empty shell has one too.", "Energies are from the valence-band top, and states are counted down to −12 eV, or −17 for Cs 5p, Pu 6d and Se 4p. A shell may have gaps between its marks, so its centre is a mean and needn't be a level. Weight in a distant band can pull a mark far out, and the centre too.", "In reality the 5f states of Pu are much changed by spin–orbit coupling and by correlation, which are left out, so their figures are only a rough guide.", "The shares of the highest filled and the lowest empty state are means over any states that are degenerate with them. Those within 0.3 eV can differ, since a flatter band nearby can outweigh that state.", "The rest of the states lies in shells that aren't named, such as most elements' outer s, or in no orbital, as between the atoms. Most metals' empty p shells aren't projected on, so their neighbours' counts and shares take in part of that weight.", "The empty d shell of Cs isn't projected on, so the other atoms' shares take in part of that weight.", "The d shell of Pu is wide enough to take in part of the neighbours' states, so its weight in the filled states can be too high.", "These states are calculated without spin–orbit coupling, which would split Cs 5p and Se 4p.", "The remaining notes are on the crystal's structure and ground state.", "A partly filled 5f shell has several states in r²SCAN, and a calculation can end in one that is up to 0.1 eV per atom above the lowest, with another gap and another ranking of the magnetic orders.", "r²SCAN puts the filled 5f levels of plutonium too high and the empty ones too low, so the real gap may be much wider than r²SCAN's.", "With spin–orbit coupling a gap in r²SCAN+rVV10 is usually too narrow, so it needn't be nearer the real one than the gap without.", "r²SCAN+rVV10 can choose the wrong magnetic order, or give one to a crystal that really has none."], "caution": "The crystal's structure or ground state is in some doubt; see the notes after the results.", "structure": {"cell": {"a": 7.196, "b": 12.161, "c": 8.746, "beta": 104.98}, "sites": [["Cs", "4g", 0, 0.1673, 0], ["Mg", "2c", 0, 0, 0.5], ["Pu", "4h", 0, 0.3334, 0.5], ["Se", "4i", 0.27, 0, 0.3188], ["Se", "8j", 0.2261, 0.1655, 0.6797]], "relaxed_in": "r²SCAN+rVV10", "starting_structure": "a calculated one from the Alexandria database"}, "values": {"filled_shells": {"Cs 5p": {"electrons_per_atom": 6.0, "centre_eV": -8.32, "lower_mark_eV": -8.7, "upper_mark_eV": -8.1}, "Pu 6d": {"electrons_per_atom": 2.4, "centre_eV": null, "lower_mark_eV": null, "upper_mark_eV": -1.2}, "Pu 5f": {"electrons_per_atom": 5.1, "centre_eV": -1.31, "lower_mark_eV": -2.1, "upper_mark_eV": -0.4}, "Se 4p": {"electrons_per_atom": 4.7, "centre_eV": -1.66, "lower_mark_eV": -3.0, "upper_mark_eV": -0.6}}, "shares_within_0.3_eV_of_the_valence_band_top_percent": {"Pu 5f": 50, "Se 4p": 46, "Pu 6d": 1, "the rest": 3}, "shares_within_0.3_eV_of_the_conduction_band_bottom_percent": {"Pu 5f": 86, "Se 4p": 10, "Pu 6d": 2, "the rest": 2}, "shares_of_the_highest_filled_state_percent": {"Pu 5f": 74, "Se 4p": 25, "the rest": 1}, "shares_of_the_lowest_empty_state_percent": {"Pu 5f": 97, "Se 4p": 2, "the rest": 1}, "other_spins_edge_below_the_valence_band_top_eV": 0.49, "other_spins_edge_above_the_conduction_band_bottom_eV": 1.4, "top_and_bottom_have_opposite_spins": false}, "ground_state": {"method": "r²SCAN+rVV10", "program": "our DFT code", "energy_above_hull_meV_per_atom": 58, "magnetic_order": "ferromagnetic", "kind_of_order_is_decided_in_this_method": false}, "notes_on_the_results": {"notes": ["Part of Pu 6d lies far down, among the s bands, which pull its lower mark down to −11.9 eV, and can pull its centre too, which comes out at −3.95 eV, so neither is given as a value.", "The highest energy at which Cs 5p holds most of the states is −8.04 eV, and the next band begins 4.30 eV above that.", "The remaining notes are on the crystal's structure and ground state.", "The ground state's moments on plutonium are the spins alone, without the orbital moments that spin–orbit coupling brings. The real moments on plutonium, and their order, may be quite different, or they may vanish.", "The magnetic order is undecided, since the lowest states are too close to rank with confidence."]}, "run_times": {"this_property": ["Our DFT code, r²SCAN+rVV10 single point with density of states (11 atoms, 100 k-points, 567-point k-mesh for the density of states, spin-polarised): 2.3 min on 16 vCPUs (Intel Xeon)."]}}